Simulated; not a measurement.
{"formula": "SrMg4Sn2", "space_group": "P4_2/mnm", "property": "dilute substitutional solute", "of": {"solute": "Ca"}, "method": {"name": "r²SCAN supercell, relaxed in a fixed cell and corrected for its strain", "program": "dft", "known_error": "In pure non-magnetic metals, plain r²SCAN missed 22 measured heats of solution by 0.13 eV on average and up to 0.5, 32 changes of volume by 0.6 Å³ and up to 3.8, with transition metals' the worst, and 18 bindings with a vacancy by 0.07 eV and up to 0.2, and all three heats at saturation were 0.3 to 0.7 eV too high; no compound was checked."}, "notes": ["One atom of Ca took the place of one of Sr or Mg or Sn in a supercell of 56 atoms that repeats every 12.6 Å, and the atoms were relaxed in the fixed cell. Each of three unlike sites was calculated.", "The values leave out spin–orbit coupling."], "structure": {"cell": {"a": 8.939, "c": 4.61}, "sites": [["Sr", "2a", 0, 0, 0], ["Mg", "8i", 0.1566, 0.5888, 0], ["Sn", "4f", 0.2862, 0.2862, 0]], "relaxed_in": "r²SCAN", "starting_structure": "a calculated one from the Alexandria database"}, "values": {"replaces": "Sr", "heat_of_solution_from_its_element_eV": -0.9, "chemical_potential_of_the_replaced_atom_for_that_heat_from_its_element_eV": -1.22, "heat_of_solution_at_saturation_eV": 0.27, "change_of_volume_Å3_per_solute_atom": -6.8}, "ground_state": {"method": "r²SCAN", "program": "dft", "energy_above_hull_meV_per_atom": 17, "magnetic_order": "none"}, "notes_on_the_results": {"notes": ["Its heat of solution on Sr is −0.90 eV, counted from fcc Ca (space group Fm-3m), so dissolving it gives off heat. That is for the growth of the host that favours the solute most, with a chemical potential, counted from the element at 0 K, of −1.22 eV for Sr, in equilibrium with elemental Mg, solid Mg₂Sn from the Materials Project and solid SrMgSn from the Materials Project. The heat would be −0.32 eV on Mg and 2.18 eV on Sn, in the growth that favours each. At saturation the heat on Sr is 0.27 eV, with chemical potentials, counted from the elements at 0 K, of −1.17 eV for Ca and −1.22 eV for Sr, in equilibrium with solid SrMgSn from the Materials Project and solid CaMgSn from the Materials Project. The higher the heat at saturation, the less dissolves.", "With the Ca on Sr, relaxing moves the nearest atoms: 6 Sn by 0.04 Å inwards on average; 12 Mg by 0.01 Å inwards. The Ca stays on the site, and as nearest neighbours has 6 Sn at 3.50 to 3.60 Å and 12 Mg at 3.91 Å. By the cell's stress and the host's bulk modulus, each atom of Ca would shrink the crystal by 6.8 Å³, or 26% of a mean atom's volume. This state has no moments, and no run started with one on the solute.", "On Mg the Ca would change the volume by +14.8 Å³, and has 3 Sn at 3.05 to 3.11 Å and 6 Mg at 3.22 to 3.36 Å. On Sn it would change the volume by +22.2 Å³, and has 6 Mg at 3.14 to 3.23 Å and 1 Sr at 3.50 Å.", "No site between the atoms was calculated. Each cell was relaxed again after the Ca had been pushed 0.3 Å off its place, so that no symmetry could hold it. That gained no more than 0.02 eV. A lower form may still have been missed. Zero-point motion and the entropy of vibrations are left out."]}, "run_times": {"this_property": ["Choice of a supercell: 2 s on 16 vCPUs (AMD EPYC).", "r²SCAN single point (14 atoms, 500 k-points): 34 s on 4 vCPUs (AMD EPYC 9R45).", "r²SCAN single point, 5 runs: from 25 s (14 atoms, 500 k-points) to 4.1 min (56 atoms, 5×5×5 k-mesh) on 16 vCPUs (Intel Xeon), summing to 10 min.", "r²SCAN relaxation in a fixed cell, 9 runs (56 atoms, 16 k-points): from 24 s (4 steps) to 2.0 min (6 steps) on 16 vCPUs (Intel Xeon), summing to 9.8 min.", "Together these used 5.4 vCPU-hours.", "Its runs, timed or not, include those on the perfect crystal, but not any shared ones behind its elements' energies and its competing phases."]}}